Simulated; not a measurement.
{"subject": "A step of wet etching: the B–O bond of B(OH)₂–OPO(OH)₂, attacked in water by HF, with 3 further water molecules", "context": "The cluster is a free molecule that stands for one site of borophosphosilicate glass, with no lattice to hold it. The etchant is met in dilute HF. Clusters and etchants are crossed systematically, so this needn't be a workable etch, and one step's rate isn't a film's etch rate.", "cluster_smiles": "O=P(O)(O)[O:2][B:1](O)O", "etchant_smiles": "[FH:3]", "numbered_atoms": "1 is the centre, 2 leaves it, and 3 or an atom like it attacks. Protons on N, O, S and halogens are free to move, so the names are of the starting forms.", "total_charge": 0, "method": {"search": "A learned potential (OrbMol-v2), with a correction for the solvent that we fitted to DFT, searched at random for the complexes, intermediates and saddles, with protons passing directly or by way of the other molecules. It kept only paths on which the named etchant breaks the named bond, though a water may bind the centre too, and which leave the cluster's other bonds whole. So an attack by another of the molecules, on another bond or on a capping group may be faster. Most of that search ran on a quicker network that we taught to copy the potential, which then refined the lowest. All structures are closed shells, so no path by way of radicals, or of the solid's own electrons and holes, was searched.", "structures_and_vibrations": "B3LYP-D4 in PySCF, in a C-PCM continuum of water with SMD's radii (but at least 2 Å for metals), then converged the lowest candidates, followed each saddle downhill to both its ends by relaxations in short steps, and gave the vibrations, by differences of its forces. Its basis is def2-SVP on H to F, and def2-TZVP on heavier atoms without the main groups' f functions, with diffuse functions on N, chalcogens and halogens. Every structure, vibration and energy here is from DFT or beyond. ", "energies": "Final energies are single points by PySCF, in the def2-TZVPD basis with density fitting, in SMD's continuum of water at 25 °C, with SMD18's radii for Br and I and at least 2 Å for each metal. Elements past Kr have def2's scalar-relativistic core potentials, and there is no other relativity, no spin–orbit coupling and no counterpoise correction. The second continuum is C-PCM, with 1.2 times the van der Waals radii (1.32 Å for H, and at least 2.4 Å for metals) and no surface tensions. The values in a vacuum are on the same structures. There most ions with two or more negative charges don't bind their last electrons, which only the basis holds in. CCSD(T) is a composite estimate of its basis limit in a vacuum, with ωB97M-V's solvation energy added: Hartree–Fock in quadruple zeta, MP2's correlation extrapolated from triple and quadruple zeta (both by PySCF), and Psi4's DLPNO-CCSD(T) less its local MP2 in triple zeta, with its normal cut-offs, but for a tight one on pairs and looser ones on triples. The bases are jun-cc-pV(n+d)Z for H, B to F and Al to Cl, cc-pwCVnZ for the d block, and aug-cc-pwCVnZ less its highest diffuse shell for the heavier p block, with core potentials from Cu on. The d block's outer cores and the heavier p block's d shells are correlated, and other cores are frozen. On 14 small reactions of ours, the local approximation was 0.014 eV (0.6% of their mean size) from canonical CCSD(T) on average, and at most 0.04 eV (3%), and bound every complex a little too weakly.", "charges_and_bond_orders": "Charges, Wiberg's bond orders (both in intrinsic atomic orbitals) and frontier levels are ωB97M-V's in SMD. Atoms are numbered by their lines in that point's own structure, and angles are in degrees.", "free_energies": "A free energy adds to each method's energy the zero-point and thermal terms of a rigid rotor and harmonic oscillator, with Grimme's free-rotor entropy for soft modes, at 1 mol/L. Each state is the lowest arrangement that was found for it, with no symmetry number or entropy of conformers, so values are for one bond. Changes of conformer and of hydrogen bonds, the moves of protons away from an intermediate's centre or within the reactants' and products' complexes, and a metal's uptake of water are all taken to be fast.", "barriers_and_rates": "The barrier is the largest rise in free energy along the path, from the separate reactants, their complex, or any intermediate that is reached before that rise's top. B3LYP-D4, with estimated thermal terms, judges which minima off the path are so reached. But where such a minimum seemed deep enough to raise the barrier, and its way in lay within about 30 kJ/mol of that top, ωB97M-V at 25 °C settles it for all methods. Every method's barrier is along the path that is lowest by ωB97M-V, which needn't be its own lowest. Rates are Eyring's, with no tunnelling or recrossing. The continuum is that of pure water at 25 °C at every temperature, which is a rough stand-in for a hot or concentrated bath, and its own entropy is counted in the energy. Bringing molecules together costs a gas's entropy here, so a barrier from the separate reactants probably grows too fast with temperature, by roughly 15 kJ/mol in 100 K, and these rates give no reliable activation energy."}, "known_errors": "These calculations missed their check against measurements, in every method. On 31 measured rates of molecules in water, ωB97M-V's barriers are 13 kJ/mol (17%) off on average, which is over a hundredfold in rate. It orders 49 of 53 clearly different pairs of molecules' rates rightly, but its differences are about as far off as the measured ones are large. Against 19 etch rates of Si, Ge and their compounds, each taken as one site's barrier, it's 27 kJ/mol (30%) off, and orders only 16 of 21 clear pairs rightly, so it doesn't predict selectivities. Its 22 activation energies are 30 kJ/mol (51%) too low on average. No molecule tested an oxidation, fluoride's attack on Si, or any bond of Si or Ge but Si–O, and nothing tested HfO₂, ZrO₂, a low-k film or any III–V compound but AlN. For four reactions of fluoroborates, ωB97M-V's barriers are 16 kJ/mol (17%) off on average. In our own tests, three new searches in place of the one, with an earlier and less thorough way of following them up, moved 102 barriers by 4 kJ/mol (6%) on average, 13 of them by over 10, and by at most 26. Converging and vibrating the structures again in a triple-zeta basis on every atom moved 21 smaller cases' barriers by 1.2 kJ/mol (1.4%) on average, and by at most 4. The forces leave out the grid's response. Adding it, on a finer grid, moved 34 structures' free energies by 0.3 kJ/mol on average (0.4% of a typical barrier), and by at most 3.", "separate_reactants": {"about": "The zero of every level is the cluster alone at 1 mol/L, and the etchant together with its waters at 1 mol/L, each in the continuum.", "cluster": {"centre": "B6", "centre's_charge": 1.01, "centre's_neighbours": [{"atoms": "B6–O5", "group": "O(P), which leaves", "length_ang": 1.401, "bond_order": 0.86, "charge": -0.83, "hydrogen_bonds_accepted": 0}, {"atoms": "B6–O7", "group": "OH", "length_ang": 1.354, "bond_order": 1.05, "charge": -0.73, "hydrogen_bonds_accepted": 0, "angle_from_the_leaving_atom": 119}, {"atoms": "B6–O8", "group": "OH", "length_ang": 1.359, "bond_order": 1.02, "charge": -0.74, "hydrogen_bonds_accepted": 0, "angle_from_the_leaving_atom": 118}], "highest_filled_eV": -11.485, "lowest_empty_eV": 0.544}, "etchant_with_its_waters": {"molecules": "HF + 3 H₂O", "highest_filled_eV": -11.694}}, "mechanism": "associative: the centre takes a new group, and the bond breaks afterwards", "lowest_path_found": [{"point": "the reactants' complex", "molecules": "BH₄PO₆ + HF + 3 H₂O", "free_energy_at_25_C_kJ_per_mol": {"ωB97M-V": -2.9, "PBE0-D3(BJ)": -11.8, "r²SCAN-D4": -12.2, "LC-ωPBE-D3(BJ)": -3.9, "CCSD(T)": 0.2, "ωB97M-V in C-PCM": -4.8}, "energy_without_thermal_terms_by_ωB97M-V_kJ_per_mol": -60.2, "centre": "B6", "centre's_charge": 0.99, "centre's_neighbours": [{"atoms": "B6–O5", "group": "O(P), which leaves", "length_ang": 1.401, "bond_order": 0.86, "charge": -0.83, "hydrogen_bonds_accepted": 0}, {"atoms": "B6–O7", "group": "OH", "length_ang": 1.367, "bond_order": 1.0, "charge": -0.71, "hydrogen_bonds_accepted": 1, "angle_from_the_leaving_atom": 118}, {"atoms": "B6–O8", "group": "OH", "length_ang": 1.349, "bond_order": 1.08, "charge": -0.75, "hydrogen_bonds_accepted": 0, "angle_from_the_leaving_atom": 120}]}, {"point": "saddle 1", "what": "Between the two ends of its descents, B6–F9 forms and H13 moves from F9 to O3.", "unstable_mode_per_cm": "244i", "that_mode_mostly_changes": ["B6–F9"], "free_energy_at_25_C_kJ_per_mol": {"ωB97M-V": 28.0, "PBE0-D3(BJ)": 21.6, "r²SCAN-D4": 12.7, "LC-ωPBE-D3(BJ)": 25.6, "CCSD(T)": 40.1, "ωB97M-V in C-PCM": 34.1}, "energy_without_thermal_terms_by_ωB97M-V_kJ_per_mol": -32.4, "centre": "B6", "centre's_charge": 0.95, "centre's_neighbours": [{"atoms": "B6–O5", "group": "O(P), which leaves", "length_ang": 1.424, "bond_order": 0.82, "charge": -0.84, "hydrogen_bonds_accepted": 0}, {"atoms": "B6–O7", "group": "OH", "length_ang": 1.383, "bond_order": 0.95, "charge": -0.72, "hydrogen_bonds_accepted": 1, "angle_from_the_leaving_atom": 117}, {"atoms": "B6–O8", "group": "OH", "length_ang": 1.373, "bond_order": 0.99, "charge": -0.75, "hydrogen_bonds_accepted": 0, "angle_from_the_leaving_atom": 118}, {"atoms": "B6–F9", "group": "F", "length_ang": 2.034, "bond_order": 0.23, "charge": -0.61, "hydrogen_bonds_accepted": 2, "angle_from_the_leaving_atom": 95}], "other_changing_bonds": [{"atoms": "O3–H13", "length_ang": 1.036, "bond_order": 0.63}, {"atoms": "F9–H13", "length_ang": 1.433, "bond_order": 0.19}]}, {"point": "intermediate 1", "what": "an adduct", "molecules": "BH₄PO₆F⁻ + H₃O⁺ + 2 H₂O", "free_energy_at_25_C_kJ_per_mol": {"ωB97M-V": -14.9, "PBE0-D3(BJ)": -21.0, "r²SCAN-D4": -26.0, "LC-ωPBE-D3(BJ)": -18.3, "CCSD(T)": -9.2, "ωB97M-V in C-PCM": -9.6}, "energy_without_thermal_terms_by_ωB97M-V_kJ_per_mol": -79.0, "centre": "B6", "centre's_charge": 0.97, "centre's_neighbours": [{"atoms": "B6–O5", "group": "O(P), which leaves", "length_ang": 1.499, "bond_order": 0.7, "charge": -0.87, "hydrogen_bonds_accepted": 0}, {"atoms": "B6–O7", "group": "OH", "length_ang": 1.48, "bond_order": 0.73, "charge": -0.73, "hydrogen_bonds_accepted": 1, "angle_from_the_leaving_atom": 113}, {"atoms": "B6–O8", "group": "OH", "length_ang": 1.444, "bond_order": 0.82, "charge": -0.77, "hydrogen_bonds_accepted": 1, "angle_from_the_leaving_atom": 107}, {"atoms": "B6–F9", "group": "F", "length_ang": 1.419, "bond_order": 0.71, "charge": -0.52, "hydrogen_bonds_accepted": 0, "angle_from_the_leaving_atom": 106}]}, {"point": "saddle 2", "what": "Between the two ends of its descents, B6–O5 breaks.", "unstable_mode_per_cm": "122i", "that_mode_mostly_changes": ["O5–B6"], "free_energy_at_25_C_kJ_per_mol": {"ωB97M-V": -0.1, "PBE0-D3(BJ)": 1.2, "r²SCAN-D4": -4.9, "LC-ωPBE-D3(BJ)": 6.2, "CCSD(T)": 3.5, "ωB97M-V in C-PCM": -0.4}, "energy_without_thermal_terms_by_ωB97M-V_kJ_per_mol": -62.0, "centre": "B6", "centre's_charge": 1.02, "centre's_neighbours": [{"atoms": "B6–O5", "group": "O(P), which leaves", "length_ang": 2.127, "bond_order": 0.23, "charge": -0.99, "hydrogen_bonds_accepted": 0}, {"atoms": "B6–O7", "group": "OH", "length_ang": 1.378, "bond_order": 0.95, "charge": -0.73, "hydrogen_bonds_accepted": 1, "angle_from_the_leaving_atom": 101}, {"atoms": "B6–O8", "group": "OH", "length_ang": 1.382, "bond_order": 0.94, "charge": -0.74, "hydrogen_bonds_accepted": 1, "angle_from_the_leaving_atom": 99}, {"atoms": "B6–F9", "group": "F", "length_ang": 1.361, "bond_order": 0.81, "charge": -0.46, "hydrogen_bonds_accepted": 0, "angle_from_the_leaving_atom": 93}]}, {"point": "the products' complex", "molecules": "H₃PO₄ + BH₂O₂F + 3 H₂O", "free_energy_at_25_C_kJ_per_mol": {"ωB97M-V": -14.3, "PBE0-D3(BJ)": -21.8, "r²SCAN-D4": -23.3, "LC-ωPBE-D3(BJ)": -12.9, "CCSD(T)": -13.5, "ωB97M-V in C-PCM": -12.4}, "energy_without_thermal_terms_by_ωB97M-V_kJ_per_mol": -73.9, "centre": "B6", "centre's_charge": 1.06, "centre's_neighbours": [{"atoms": "B6–O5", "group": "OH(P), which leaves", "length_ang": 4.628, "bond_order": 0, "charge": -0.89, "hydrogen_bonds_accepted": 0}, {"atoms": "B6–O7", "group": "OH", "length_ang": 1.362, "bond_order": 1.0, "charge": -0.75, "hydrogen_bonds_accepted": 1}, {"atoms": "B6–O8", "group": "OH", "length_ang": 1.347, "bond_order": 1.07, "charge": -0.77, "hydrogen_bonds_accepted": 0}, {"atoms": "B6–F9", "group": "F", "length_ang": 1.358, "bond_order": 0.82, "charge": -0.46, "hydrogen_bonds_accepted": 0}]}], "barrier": {"at_25_C_kJ_per_mol": {"ωB97M-V": 30.9, "PBE0-D3(BJ)": 33.4, "r²SCAN-D4": 24.8, "LC-ωPBE-D3(BJ)": 29.4, "CCSD(T)": 40.1, "ωB97M-V in C-PCM": 38.9}, "range_over_the_methods_kJ_per_mol": 15.3, "that_range_as_percent_of_ωB97M-V's_barrier": 50, "by_ωB97M-V_it_runs": "from the reactants' complex to saddle 1", "its_parts_by_ωB97M-V_kJ_per_mol": {"energy_in_a_vacuum": 45.6, "the_continuum": -17.8, "zero_point_energy": -1.3, "thermal_enthalpy": -3.6, "minus_T_times_entropy": 8.0}, "the_same_rise_by_the_structures'_B3LYP-D4_kJ_per_mol": 36.7}, "rates": [{"celsius": 25, "barrier_by_ωB97M-V_kJ_per_mol": 30.9, "log10_of_the_rate_per_second_with_1_mol_per_L_of_etchant": {"ωB97M-V": 7.4, "PBE0-D3(BJ)": 6.9, "r²SCAN-D4": 8.4, "LC-ωPBE-D3(BJ)": 7.6, "CCSD(T)": 5.8, "ωB97M-V in C-PCM": 6.0}, "log10_of_the_dilute_rate_constant_from_the_separate_reactants_by_ωB97M-V_L_per_mol_s": 7.9}, {"celsius": 80, "barrier_by_ωB97M-V_kJ_per_mol": 39.2, "log10_of_the_rate_per_second_with_1_mol_per_L_of_etchant": {"ωB97M-V": 7.1, "PBE0-D3(BJ)": 7.7, "r²SCAN-D4": 9.0, "LC-ωPBE-D3(BJ)": 7.4, "CCSD(T)": 5.3, "ωB97M-V in C-PCM": 6.2}}], "other_minima": [{"point": "intermediate 2", "what": "an adduct", "molecules": "BH₅PO₆F + 3 H₂O", "free_energy_at_25_C_kJ_per_mol": {"ωB97M-V": -17.8, "PBE0-D3(BJ)": -21.5, "r²SCAN-D4": -25.1, "LC-ωPBE-D3(BJ)": -19.4, "CCSD(T)": -14.2, "ωB97M-V in C-PCM": -12.4}, "energy_without_thermal_terms_by_ωB97M-V_kJ_per_mol": -85.2, "centre": "B6", "centre's_charge": 0.99, "centre's_neighbours": [{"atoms": "B6–O5", "group": "O(P), which leaves", "length_ang": 1.465, "bond_order": 0.75, "charge": -0.86, "hydrogen_bonds_accepted": 0}, {"atoms": "B6–O7", "group": "OH₂", "length_ang": 1.549, "bond_order": 0.6, "charge": -0.62, "hydrogen_bonds_accepted": 0, "angle_from_the_leaving_atom": 111}, {"atoms": "B6–O8", "group": "OH", "length_ang": 1.426, "bond_order": 0.85, "charge": -0.76, "hydrogen_bonds_accepted": 1, "angle_from_the_leaving_atom": 110}, {"atoms": "B6–F9", "group": "F", "length_ang": 1.404, "bond_order": 0.74, "charge": -0.51, "hydrogen_bonds_accepted": 0, "angle_from_the_leaving_atom": 108}]}], "net_reaction": {"about": "That bond's reaction with the neutral reagent, between separate molecules in the continuum with no explicit water, each at 1 mol/L but for water, which is pure. Against eight measured equilibria, ωB97M-V's net reactions are 28 kJ/mol (109%) too favourable for the four in which HF replaces a borate's OH, and 6 (47%) off on average for the rest. Against the NBS tables (Wagman et al., J. Phys. Chem. Ref. Data 11, Suppl. 2, 1982), ωB97M-V in SMD hydrates a lone HF 14 kJ/mol (43%) too weakly, and a water 4 kJ/mol (16%) too strongly, which by itself makes the side with HF too high.", "smiles": "F + O=P(O)(O)OB(O)O >> O=P(O)(O)O + OB(O)F", "free_energy_at_25_C_kJ_per_mol": {"ωB97M-V": -31.6, "PBE0-D3(BJ)": -31.7, "r²SCAN-D4": -34.8, "LC-ωPBE-D3(BJ)": -30.9, "CCSD(T)": -30.0, "ωB97M-V in C-PCM": -28.8}, "energy_without_thermal_terms_by_ωB97M-V_kJ_per_mol": -22.6}, "other_saddles_or_held_points": {"about": "These are the structures' own B3LYP-D4 energies, with no thermal terms, above the reactants' complex. None is on the paths above.", "list": [{"between": ["intermediate 2", "intermediate 1"], "is_a_saddle": true, "energy_kJ_per_mol": -9.0, "changing_bonds_ang": ["O–H 1.28", "O–H 1.15"]}, {"between": ["the products' complex", "intermediate 2"], "is_a_saddle": true, "energy_kJ_per_mol": 30.7, "changing_bonds_ang": ["O–H 1.04", "O–B 1.92", "O–H 1.49"]}, {"between": ["the products' complex", "an adduct"], "is_a_saddle": true, "energy_kJ_per_mol": 35.3, "changing_bonds_ang": ["O–H 1.38", "O–B 1.90", "O–H 1.08"]}, {"between": ["the reactants' complex", "intermediate 2"], "is_a_saddle": true, "energy_kJ_per_mol": 53.3, "changing_bonds_ang": ["O–H 1.04", "B–F 2.02", "O–H 1.51", "F–H 1.42", "O–H 1.03"]}, {"between": ["intermediate 2", "an adduct"], "is_a_saddle": true, "energy_kJ_per_mol": 79.9, "changing_bonds_ang": ["O–H 4.87"]}]}, "starts_in_the_search": 9308, "series": ["B(OH)₂ bound to a bridge, in which what changes is the group that leaves", "B(OH)₂–OPO(OH)₂ with each etchant"], "structures_ang": {"the separate cluster": ["O 0.282 2.328 1.498", "P 0.463 0.991 0.920", "O 1.900 0.675 0.337", "O 0.117 -0.129 1.980", "O -0.437 0.741 -0.352", "B -0.786 -0.446 -1.008", "O -1.517 -0.388 -2.146", "O -0.376 -1.618 -0.454", "H 2.638 0.786 0.964", "H 0.111 -1.039 1.623", "H -1.740 0.513 -2.430", "H -0.654 -2.414 -0.933"], "the reactants' complex": ["O 0.757 -1.652 -0.159", "P -0.234 -0.991 -1.162", "O 0.362 -0.575 -2.467", "O -1.371 -2.020 -1.396", "O -0.815 0.286 -0.448", "B -1.111 0.716 0.852", "O -2.098 0.056 1.528", "O -0.460 1.776 1.373", "F 1.282 1.643 -2.801", "O 1.703 2.316 -0.164", "O -2.805 -2.488 0.658", "O 2.601 -0.127 0.711", "H 0.898 0.717 -2.674", "H -1.942 -2.272 -0.573", "H -2.266 0.399 2.420", "H 0.293 2.082 0.804", "H 2.351 0.792 0.440", "H 2.237 3.118 -0.058", "H 1.573 2.199 -1.130", "H -2.435 -3.177 1.233", "H -2.644 -1.639 1.129", "H 2.607 -0.115 1.681", "H 1.516 -1.045 0.203"], "saddle 1": ["O 0.873 -1.332 1.906", "P -0.276 -1.058 0.994", "O -1.134 0.191 1.385", "O -1.218 -2.298 0.964", "O 0.252 -0.766 -0.460", "B -0.200 0.061 -1.527", "O -1.505 -0.121 -1.947", "O 0.738 0.524 -2.418", "F -0.451 1.725 -0.383", "O -3.109 -2.016 -0.747", "O 1.954 2.220 0.429", "O 2.791 0.315 1.776", "H -0.944 0.972 0.732", "H -2.021 -2.221 0.325", "H -1.729 0.381 -2.745", "H 1.630 0.566 -2.043", "H 2.029 -0.388 1.846", "H -3.907 -1.615 -0.368", "H -2.679 -1.300 -1.273", "H 1.941 3.038 0.951", "H 1.013 2.071 0.118", "H 3.530 -0.094 1.292", "H 2.425 1.145 1.194"], "intermediate 1": ["O 1.081 1.098 -2.109", "P 0.054 0.288 -1.385", "O 0.627 -1.153 -1.098", "O -1.235 0.151 -2.265", "O -0.420 0.892 -0.039", "B 0.161 1.010 1.338", "O 1.640 0.964 1.335", "O -0.428 -0.042 2.133", "F -0.192 2.305 1.799", "O -2.940 -1.403 -1.066", "O 2.732 2.177 -0.514", "O -0.956 -2.233 0.688", "H 0.075 -1.691 -0.445", "H -1.950 -0.451 -1.857", "H 2.109 1.824 -1.262", "H -0.060 -0.076 3.028", "H 2.314 1.704 0.366", "H -3.274 -2.128 -1.617", "H -2.351 -1.829 -0.399", "H 1.979 0.055 1.326", "H 2.603 3.139 -0.442", "H -0.782 -3.082 1.123", "H -0.789 -1.518 1.362"], "saddle 2": ["O 1.002 1.036 -2.298", "P -0.057 0.343 -1.386", "O 0.566 -1.063 -1.027", "O -1.257 0.104 -2.370", "O -0.444 1.114 -0.168", "B 0.451 1.070 1.760", "O 1.738 0.690 1.448", "O -0.412 0.179 2.367", "F 0.270 2.405 1.958", "O -2.920 -1.474 -1.120", "O 2.900 1.927 -0.788", "O -0.989 -2.061 0.842", "H 0.047 -1.553 -0.316", "H -1.977 -0.478 -1.949", "H 3.771 1.549 -0.986", "H -1.252 0.585 2.635", "H 1.859 -0.271 1.401", "H -2.372 -1.744 -0.347", "H -3.689 -1.019 -0.743", "H 2.624 1.519 0.065", "H 1.795 1.411 -1.770", "H -0.827 -2.910 1.280", "H -0.829 -1.359 1.516"], "the products' complex": ["O 1.669 -1.966 -2.528", "P 0.602 -1.191 -1.652", "O 1.289 0.073 -1.017", "O -0.520 -0.777 -2.531", "O 0.258 -2.179 -0.496", "B -1.770 1.972 -0.763", "O -0.499 2.091 -0.289", "O -2.242 1.081 -1.657", "F -2.661 2.866 -0.263", "O 2.317 -0.015 1.296", "O -0.055 0.947 2.254", "O -1.258 -1.342 1.367", "H -0.270 1.574 1.531", "H -2.131 -1.101 1.017", "H 0.140 1.433 -0.645", "H -1.587 0.411 -1.992", "H -0.256 1.406 3.084", "H 1.760 -0.034 -0.098", "H 2.489 -0.913 1.621", "H -0.889 -0.508 1.750", "H 2.442 -2.314 -2.048", "H 1.538 0.310 1.811", "H -0.366 -1.825 0.251"], "intermediate 2": ["O 0.849 1.083 -2.285", "P -0.057 0.268 -1.436", "O 0.603 -1.130 -1.123", "O -1.429 0.028 -2.155", "O -0.428 0.925 -0.070", "B 0.172 1.058 1.260", "O 1.718 1.007 1.179", "O -0.290 0.007 2.106", "F -0.099 2.349 1.740", "O -2.967 -1.554 -0.790", "O 2.678 2.326 -0.727", "O -0.811 -2.270 0.778", "H 0.115 -1.681 -0.433", "H -2.074 -0.588 -1.657", "H 2.511 3.279 -0.657", "H 0.036 0.074 3.015", "H 2.164 1.605 0.434", "H -3.311 -2.292 -1.317", "H -2.305 -1.952 -0.178", "H 2.077 0.106 1.100", "H 2.056 1.989 -1.425", "H -0.568 -3.100 1.216", "H -0.641 -1.537 1.424"]}, "run_times": ["search by a learned potential (OrbMol-v2) plus a model of solvation, 3 runs (11 to 23 atoms): 113 to 1,658 s each on 16 vCPUs (AMD EPYC, Intel Xeon).", "convergence of saddles, with the descents to their ends, by B3LYP-D4 in C-PCM water, in PySCF, 10 runs (23 atoms): 395 to 3,082 s each on 8 vCPUs (AMD EPYC).", "relaxation of the lowest candidates by B3LYP-D4 in C-PCM water, in PySCF, 4 runs (23 atoms): 297 to 388 s each on 8 vCPUs (AMD EPYC).", "vibrations by B3LYP-D4 in C-PCM water, in PySCF, 6 runs (23 atoms): 637 to 843 s each on 16 vCPUs (AMD EPYC, Intel Xeon).", "def2-TZVPD single points in PySCF, in four functionals in SMD water, and in ωB97M-V also in C-PCM and a vacuum, 15 runs (2 to 23 atoms): 11 to 1,095 s each on 4 vCPUs (AMD EPYC, Intel Xeon).", "relaxation of the lowest candidates by B3LYP-D4 in C-PCM water, in PySCF, 5 runs (2 to 12 atoms): 12 to 162 s each on 4 vCPUs (AMD EPYC).", "vibrations by B3LYP-D4 in C-PCM water, in PySCF, 5 runs (2 to 12 atoms): 7 to 234 s each on 4 vCPUs (AMD EPYC).", "search by a learned potential (OrbMol-v2) plus a model of solvation, 3 runs (2 to 8 atoms): 11 to 161 s each on 4 vCPUs (AMD EPYC)."]}